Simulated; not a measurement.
{"formula": "Au2O3", "space_group": "Fdd2", "property": "spontaneous polarisation and its reversal", "method": {"name": "r²SCAN, with a search for a non-polar structure from which the Berry phase could be followed, at 0 K", "program": "The DFT code, with our own scripts for that search"}, "notes": ["The reference was relaxed with its symmetry held, and is given with its own axes, origin and order of sites.", "Of two possible references that were found, DFT was given only the one that a learned potential, PET-OMat, chose after relaxing each itself. No value here is the potential's.", "The values leave out spin–orbit coupling.", "The remaining notes are on the crystal's structure and ground state.", "In our tests on compounds of Rh, Ir, Pd, Pt or Au with oxygen or a halogen, the gap in r²SCAN was typically 30 to 50% narrower than HSE06's, which may itself be too wide."], "caution": "Some of these results are doubtful; see the notes after them.", "structure": {"cell": {"a": 10.534, "b": 12.867, "c": 3.911}, "sites": [["Au", "16b", 0.1167, 0.2045, 0], ["O", "8a", 0, 0, 0.0648], ["O", "16b", 0.0187, 0.3321, 0.1348]], "relaxed_in": "r²SCAN", "starting_structure": "a measured one from the Crystallography Open Database"}, "values": {"spontaneous_polarisation_μC_per_cm2": null, "switching_barrier_upper_bound_meV_per_atom": null, "polar_well_depth_upper_bound_meV_per_atom": null, "ideal_switching_field_upper_bound_MV_per_cm": null, "reference_energy_above_the_crystal_meV_per_atom": 60.1, "reference_structure": {"space_group": "C2/c", "cell": {"a": 4.508, "b": 11.227, "c": 6.227, "beta": 102.26}, "sites": [["Au", "4c", 0.25, 0.25, 0], ["Au", "4e", 0, 0.0046, 0.25], ["O", "4e", 0, 0.663, 0.25], ["O", "8f", 0.0371, 0.1145, 0.5165]]}}, "ground_state": {"method": "r²SCAN", "program": "dft", "energy_above_hull_meV_per_atom": 0, "magnetic_order": "none"}, "notes_on_the_results": {"notes": ["No polarisation or barrier is given. The reference is a non-polar structure halfway to the reversed crystal, but it has no gap, or one under 0.15 eV, in r²SCAN (whose gaps are usually too narrow). Routes that move the atoms far, as a large turn of a group does, or that shear the cell much, as sliding layers do, aren't tried.", "With no path to it, a reference this high says little of how firmly the crystal is polar, and no depth is given for the polar well."], "on_the_method": {"known_error": "In our tests on eight crystals a second program repeated the reference's energy within about 4 meV per atom, but those references all had sound paths to their crystals, and lay less than 200 meV per atom above them."}}, "run_times": {"this_property": ["The learned potential PET-OMat, screening of polarisation-switching paths (10 atoms, 2 paths): 15 s on 4 vCPUs (AMD EPYC).", "r²SCAN relaxation (10 atoms, 80 k-points, 14 steps): 55 s on 4 vCPUs (AMD EPYC).", "r²SCAN relaxation, 2 runs (10 atoms, 2 steps): 6 s (144 k-points) and 9 s (288 k-points) on 16 vCPUs (AMD EPYC).", "r²SCAN single point (10 atoms, 640 k-points): 18 s on 16 vCPUs (Intel Xeon).", "Together these used 13 vCPU-minutes."]}}